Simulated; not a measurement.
{"formula": "AgGaTeS", "space_group": "I2_12_12_1", "property": "point defect", "of": {"defect": "Te vacancy"}, "method": {"name": "r²SCAN+rVV10 supercell at one k-point, searched from several starting structures in PBEsol, corrected for its size, and set against HSE06's band edges", "program": "VASP 6.6.1, with our DFT code for the band edges and the permittivity, and pydefect 0.10.1 for the correction", "known_error": "Seven anion vacancies' levels were 0.6 eV from measured ones on average; formation energies were 0.5 eV off for Schottky and Frenkel pairs, nearly all in halides, and a like calculation of neutral oxygen vacancies was 0.8 eV off."}, "notes": ["Charges from +2 to −2 were calculated, in a supercell of 48 atoms whose images lie 11.3 Å apart. There, at one mean-value k-point, away from Γ, VASP relaxed 14 defect structures with PBEsol, and then, with r²SCAN+rVV10, the best at each charge that the defect held. A relaxation stops, often at its first step in the second functional, once it is predicted to gain under 4 meV more in the first or 8 meV in the second, and that gain is counted. One that runs out of steps may have up to 50 meV left. The size correction (after Kumagai and Oba) uses a static permittivity taken as 10.8 to 11.0 by axis. In our DFT code's perturbation theory with r²SCAN a polar vibration is too near zero in frequency to fix the permittivity, and that vibration is taken as real and very soft.", "The remaining notes are on the crystal's structure and ground state.", "r²SCAN+rVV10 puts Cu's and Ag's filled d levels too high, so such a compound's gap is typically 0.6 to 1.1 eV too narrow, and can close."], "caution": "Some of these results are doubtful; see the notes after them.", "values": {"host_band_gap_eV": 1.59, "stable_charges": [2, 0, -2], "further_charges_may_be_stable": true, "transition_levels": [{"charges": "+2/0", "above_valence_band_eV": 0.31, "below_conduction_band_eV": 1.28}, {"charges": "0/-2", "above_valence_band_eV": 1.04, "below_conduction_band_eV": 0.55}], "formation_energy_with_fermi_level_at_valence_band_top_eV": {"+2": 1.26, "+1": 2.21, "0": 1.88, "-1": 2.99, "-2": 3.96}, "formation_energy_with_fermi_level_in_mid_gap_eV": 1.88, "growth_for_these_energies": {"favours_the_defect": "most", "chemical_potentials_from_elements_at_0_K_eV": {"Te": -0.25}, "in_equilibrium_with": ["the phases into which the crystal would decompose, in its place", "elemental Ag", "solid AgGaS₂ from the Materials Project", "solid AgGaTe₂ from the Materials Project", "solid Ga₂TeS₂ from the Materials Project"]}, "opposite_growth": {"chemical_potentials_from_elements_at_0_K_eV": {"Te": 0.0}, "in_equilibrium_with": ["the phases into which the crystal would decompose, in its place", "elemental Te"], "adds_to_formation_energy_eV": 0.25}}, "structure": {"cell": {"a": 5.803, "b": 6.272, "c": 11.094}, "sites": [["Ag", "4c", 0, 0.25, 0.0898], ["Ga", "4c", 0, 0.25, 0.6168], ["Te", "4a", 0.2521, 0, 0.25], ["S", "4b", 0.25, 0.5513, 0]], "relaxed_in": "r²SCAN+rVV10", "starting_structure": "a calculated one from the Open Quantum Materials Database"}, "ground_state": {"method": "r²SCAN+rVV10", "program": "our DFT code", "energy_above_hull_meV_per_atom": 34, "magnetic_order": "none"}, "notes_on_the_results": {"notes": ["Aligned by the mean electrostatic potential, HSE06's valence-band top lies 0.34 eV below r²SCAN+rVV10's, and its conduction-band bottom 0.22 eV above r²SCAN+rVV10's, whose gap is 1.03 eV with the supercell's settings. These values leave out spin–orbit coupling, which narrows the ground state's gap by 0.03 eV. Unless it is said below, a deep level stays put while those edges move, so its depth changes by that edge's shift.", "The level (+2/0) takes more than one electron at once (negative U), and there the charge +1 lies 0.64 eV higher. The level (0/−2) takes more than one electron at once, but there the charge −1 lies 0.07 eV higher, so near that a negative U isn't shown.", "At a charge of +2, its 2 nearest Ga (at first 2.59 Å away) move by 0.6 to 0.8 Å outwards, and its 2 nearest Ag (at first 2.79 Å away) move by 0.3 to 0.6 Å outwards. At a charge of 0, one Ag atom nearby moves 1.8 Å towards the site, and then has 2 Ga at 2.66 Å, 1 S at 2.81 Å and 1 Ag at 3.09 Å. At a charge of −2, one Ag atom nearby moves 1.6 Å towards the site, and then has 2 Ga at 2.62 to 2.73 Å, 2 Ag at 2.76 to 2.79 Å, 1 S at 3.04 Å and 1 Te at 3.11 Å, while 2 other Ag atoms move 1.0 to 1.1 Å towards the site.", "These energies put the crystal 34 meV per atom above its competing phases of other formulas, so it is taken as level with them, which narrows the chemical potentials' range or fixes them.", "The following capture's numbers are only for information, and aren't settled, since its level may in truth be shallow. At a charge of −2 the defect can capture a hole from the valence-band top, which frees 0.98 eV. The atoms then move, by 17.8 amu^½ Å in mass-weighted distance, and give 0.28 eV to phonons, so the emission peaks at 0.70 eV. Of that relaxation, 0.03 eV is the correction for the cell's size, mostly for the ions' polarisation beyond it. The motion and its forces are only those within the cell. By the forces that set off that motion, the phonons' mean energy is 17 meV, and so the Huang–Rhys factor is 17. That makes the band 0.16 eV wide at half its height in the cold, and 0.29 eV at 300 K. The two states' parabolas cross 0.45 eV up, which is the classical barrier to capture without light. Any error in HSE06's gap passes into these energies. This capture is at the level (−1/−2), 0.98 eV above the valence-band top and 0.61 eV below the conduction-band bottom. That isn't among the levels above, since the state at a charge of −1 misses being stable by 0.07 eV where it comes nearest. In that state, with one unpaired electron and 55% of the atoms' spin on two Ga, one Ag and one S, one Ag atom nearby moves 1.7 Å towards the site, and then has 2 Ga at 2.60 to 2.65 Å, 1 S at 2.84 Å and 1 Ag at 3.01 Å.", "At a charge of 0 at least one starting structure didn't settle, or rearranged the whole cell, and is left out.", "These further numbers aren't settled. At a charge of +1 the search for a trapped electron found one that is bound by 0.69 eV, but only 18% of it lies on its leading atom. The distortion that traps the electron costs 0.34 eV, so that its light would peak at 0.55 eV.", "The level (+2/0) lies inside r²SCAN's own valence band, and would leave the gap if it moved with that edge to HSE06's. Only the nearest neighbours are listed, so longer bonds may be left out."]}, "run_times": {"this_property": ["Our DFT code, r²SCAN single point, 2 runs (8 atoms): 11 s (48 k-points) and 23 s (200 k-points) on 4 vCPUs (AMD EPYC).", "Our DFT code, r²SCAN single point with band energies, 3 runs (8 atoms, 48 k-points): from 9 s (bands at 15 k-points) to 18 s (bands at 76 k-points) on 4 vCPUs (AMD EPYC), summing to 36 s.", "Our DFT code, HSE06 single point with band energies (8 atoms, 75 k-points, bands at 3 k-points): 81 s on 16 vCPUs (AMD EPYC).", "Our DFT code, r²SCAN single point with band energies (8 atoms, 5×5×5 k-mesh, bands at 4 k-points): 15 s on 4 vCPUs (AMD EPYC).", "Our DFT code, r²SCAN DFPT Γ-point phonons, permittivity and Born charges with their ground state (8 atoms, 128 k-points, 432-point k-mesh for the density and further k-points of its own for the field's response): 83 s on 16 vCPUs (AMD EPYC).", "Our DFT code, r²SCAN DFPT Γ-point phonons with their ground state (8 atoms, 432 k-points): 75 s on 16 vCPUs (AMD EPYC).", "pydefect, finite-size charge corrections, 20 runs: 2 to 3 s each on 4 vCPUs, summing to 44 s.", "Its runs, timed or not, include those on the perfect crystal, and any on an element, but not those behind its hull of competing phases."]}}